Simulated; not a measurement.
{"formula": "MgZr2Pt", "space_group": "P4mm", "property": "optical response and colour of a metal", "method": {"name": "r²SCAN", "program": "dft", "known_error": "In our tests on 21 metals, its reflectance near 633 nm missed the measured one by 4 percentage points in the median, but by 19 to 28 in copper, TiN and AuAl₂, and in an earlier test by 38 in VN."}, "notes": ["The spectrum is that of independent particles, without local fields or spin–orbit coupling. The free electrons' damping isn't calculated, but taken as 0.1 eV. The transitions between bands are smeared by 0.1 eV, and their lifetimes, which would smooth peaks and dips, are left out.", "A reflectance is a flat surface's at normal incidence, and the colour is that of its mirror reflection in daylight. They and ε are means over polarisations. The film is free-standing and has that mean ε, and the sunlight is AM1.5G. The sphere is far smaller than the wavelength, and a value for a range is a mean over photon energy.", "The lowest plasmon is taken as the first energy at which ε₁ rises through zero with an ε₂ under 2, or under 5 if that zero is sharp. The strongest peak of energy loss can lie far higher. Over 8 eV ε₁ often grazes zero, so the plasmon can be many eV wide, and another zero could have counted. Its energy hasn't been tested against measurement."], "values": {"unscreened_plasma_energy_of_free_electrons_eV": 4.27, "least_unscreened_plasma_energy_over_polarisations_eV": 3.36, "polarisation_of_plasmon_and_onset": "across c", "lowest_plasmon_eV": 14.32, "interband_onset_eV": null, "reflectance_percent": {"450 nm": 58, "550 nm": 59, "633 nm": 60, "650 nm": 60}, "permittivity_at_633_nm": {"ε1": -4.5, "ε2": 24}, "interband_ε2": {"0.5 eV": 26, "0.75 eV": 29, "1 eV": 43, "1.25 eV": 47, "1.5 eV": 37, "2 eV": 23, "3 eV": 11, "5 eV": 8.4}, "plasmonic_quality_−ε1/ε2_at_633_nm": 0.19, "colour_CIELAB": {"L*": 82, "a*": 0, "b*": 2, "C*": 2}, "sunlight_absorbed_by_an_opaque_piece_percent": 39, "daylight_through_a_10_nm_film_percent": 20, "width_of_hyperbolic_range_eV": 0.0, "absorption_of_a_small_sphere_in_water_um2_per_um3": {"400 to 700 nm": 15, "700 to 1350 nm": 3.7}, "mean_interband_ε2_from_800_to_2500_nm": 38}, "structure": {"cell": {"a": 3.329, "c": 7.278}, "sites": [["Mg", "1a", 0, 0, 0], ["Zr", "1a", 0, 0, 0.4221], ["Zr", "1b", 0.5, 0.5, 0.7051], ["Pt", "1b", 0.5, 0.5, 0.211]], "relaxed_in": "r²SCAN", "starting_structure": "a calculated one from the Alexandria database"}, "ground_state": {"method": "r²SCAN", "program": "dft", "energy_above_hull_meV_per_atom": 89, "magnetic_order": "none"}, "notes_on_the_results": {"notes": ["The free electrons' plasma energy is 4.27 eV (4.7 across c and 3.4 along c). The plasmon is given for light polarised across c, where the crystal conducts best. That polarisation's ε₁ first rises through zero at 0.68 eV, but with an ε₂ of 25 that is too damped to count as a plasmon. The lowest zero that is sharp, or has little loss, is the plasmon at 14.32 eV.", "Up to 8 eV, the mean ε₂ of the transitions between bands has a local peak of 47 at 1.2 eV. For light polarised across c, the ε₂ of the transitions between bands is already over 1 at 0.3 eV, the lowest energy that is looked at, so no onset is given. A clear window, in which it stays under 1 just above the plasmon, is looked for only where the plasmon lies under 5 eV.", "At 633 nm, depending on the polarisation, it reflects 62% across c and 56% along c, a contrast of 6 points.", "The absorption of a small sphere of it in water has no strong, clear peak between 0.5 and 5 eV, but rises to 65 μm² per μm³ by 5 eV. The sphere's plasmon needs ε₁ near −3.5 and a small ε₂.", "From 4.41 eV to 4.72 eV, ε₁ is negative for one polarisation and positive for another, and that is the widest of several such stretches. But to count as hyperbolic it has to be larger in size than ε₂ in both, and no such range is 0.05 eV wide. Within that stretch it comes nearest at 4.56 eV, where ε is −1.9 + 9.5i across c and 0.70 + 9.2i along c."]}, "run_times": {"this_property": ["r²SCAN single point with independent-particle optics (4 atoms, 726 k-points, 363-point k-mesh for the optics, 66 bands, k·p interpolation between the k-points): 33 s on 4 vCPUs (AMD EPYC)."]}}